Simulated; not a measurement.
{"formula": "MgGa2SnAs4", "space_group": "I-42m", "property": "point defect", "of": {"defect": "Sn vacancy"}, "method": {"name": "HSE06 supercell at one k-point, with the atoms held where r²SCAN+rVV10 left them after a search in PBEsol, and corrected for its size", "program": "VASP 6.6.1, with our DFT code for the band gap and the permittivities, our DFT code for the step to the valence-band top, and pydefect 0.10.1 for the correction", "known_error": "This sort of defect wasn't checked systematically, but donors' levels deeper than 0.1 eV were 0.3 eV from measured ones on average, and anion vacancies' 0.5 eV. Any check of this hybrid's levels against measurement, here or in the notes, used r²SCAN's step from the supercell's highest filled level to the valence-band top. None was repeated with the hybrid's own step, which is used here. That step is calculated in our DFT code, and is taken to be the same in VASP."}, "notes": ["Charges from +2 to −4 were calculated, in a supercell of 48 atoms whose images lie 10.9 Å apart. There, at one mean-value k-point, away from Γ, VASP relaxed 34 defect structures with PBEsol, and then, with r²SCAN+rVV10, the best at each charge that the defect held. A relaxation stops, often at its first step in the second functional, once it is predicted to gain under 4 meV more in the first or 8 meV in the second, and that gain is counted. One that runs out of steps may have up to 50 meV left. The size correction (after Kumagai and Oba) uses a static permittivity of 13.2 to 13.4 by axis.", "At a charge of −2 or above, the vacancy's holes can bond the anions around it in many ways. So further starting structures brought those anions together, or moved one towards the empty site. The most promising new structures, if any, were also relaxed in r²SCAN+rVV10, and count where it finds them clearly lower. A still lower one isn't ruled out.", "The remaining notes are on the crystal's structure and ground state.", "With spin–orbit coupling a gap in r²SCAN+rVV10 is usually too narrow, so it needn't be nearer the real one than the gap without."], "caution": "Some of these results are doubtful; see the notes after them.", "structure": {"cell": {"a": 5.819, "c": 11.735}, "sites": [["Mg", "2a", 0, 0, 0], ["Ga", "4d", 0, 0.5, 0.25], ["Sn", "2b", 0, 0, 0.5], ["As", "8i", 0.2471, 0.2471, 0.1333]], "relaxed_in": "r²SCAN+rVV10", "starting_structure": "a calculated one from the Alexandria database"}, "values": {"host_band_gap_eV": 1.17, "stable_charges": null, "transition_levels": [{"charges": "+2/0", "above_valence_band_eV": null, "below_conduction_band_eV": null}, {"charges": "0/-1", "above_valence_band_eV": 1.04, "below_conduction_band_eV": 0.13}, {"charges": "-1/-2", "above_valence_band_eV": null, "below_conduction_band_eV": null}]}, "ground_state": {"method": "r²SCAN+rVV10", "program": "our DFT code", "energy_above_hull_meV_per_atom": 24, "magnetic_order": "none"}, "notes_on_the_results": {"notes": ["VASP then ran HSE06 on six of the defect's structures and on the perfect cell, with the atoms held. Those are the states that were stable in r²SCAN or might become so, and the hybrid hasn't tested any other charge. The valence-band top is the perfect cell's highest level, moved by HSE06's own step from its k-point to the true top, and the gap of 1.2 eV is HSE06's by our DFT code. These values leave out spin–orbit coupling, which narrows the ground state's gap by 0.10 eV. The step from the perfect cell's highest filled level to the valence-band top is 0.43 eV, by two HSE06 runs in our DFT code on r²SCAN+rVV10's structures: the perfect supercell at its one k-point, and the crystal's own cell on a k-mesh. Having only one k-point shifts that level, usually downwards through the exact exchange, and counting the step from it cancels that error.", "A hybrid can put a charge's structures and spins in another order than r²SCAN+rVV10 does, and tends to favour bonds between anions. So any other one that r²SCAN+rVV10 had relaxed was to be repeated too, if by r²SCAN+rVV10's differences of energy it would come within 0.2 eV of being stable in HSE06, within 0.5 eV at a charge that HSE06 hadn't yet run, or within 0.8 eV where it has more such bonds than r²SCAN+rVV10's choice. That added four runs, at a charge of 0, −1 and −2, but none of them changes the stable states.", "The level (0/−1) lies 1.04 eV above the valence-band top and 0.13 eV below the conduction-band bottom.", "At a charge of −2, with two unpaired electrons and 73% of the atoms' spin on four As, its 4 nearest As (at first 2.60 Å away) move about 0.4 Å inwards. At a charge of −1, with one unpaired electron and 72% of the atoms' spin on two As, its 4 nearest As (at first 2.60 Å away) move about 0.45 Å inwards, and two As have formed a bond of 2.72 Å. At a charge of 0, one As atom nearby moves 2.5 Å, into the empty site, and then has 3 As at 2.45 to 2.55 Å. At a charge of +2, one As atom nearby moves 2.4 Å, into the empty site, and then has 3 As at 2.46 to 2.51 Å.", "Each charge's spin was chosen at a k-point that splits degenerate levels, and in PBEsol unless another came close there, so a higher one may be the true one. At a charge of 0 and +2 it has in effect become As on Sn's site beside a vacancy of As. No barrier to that change was calculated, so a plain vacancy may persist, with other levels. Only the nearest neighbours are listed, so longer bonds may be left out.", "The study in r²SCAN has these doubts, which the hybrid hasn't tested. With the Fermi level at the conduction-band bottom, Ga on Sn's site and a distant vacancy of Ga together may cost less, so there this vacancy may turn into such a pair.", "The charge −1 is stable by only 0.04 eV, which is within this method's error, so it may not be stable at all.", "Separate calculations, on this crystal or similar ones, suggest that, at a charge of 0, −1, −3 or −4, the vacancy may have a lower structure than this search found. So the values that this is estimated to change most aren't given, and others may be off by some tenths of an eV. The other values and notes are for the structures that were found, which may persist behind a barrier that wasn't calculated.", "The remaining notes are on the crystal's structure and ground state.", "At its size, the gap in r²SCAN+rVV10 is typically 20 to 40% too narrow, by our tests, and can be under half the real one."]}, "run_times": {"this_property": ["Our DFT code, r²SCAN single point, 2 runs (8 atoms): 5 s (75 k-points) and 13 s (200 k-points) on 4 vCPUs (Intel Xeon).", "Our DFT code, r²SCAN single point with band energies, 3 runs (8 atoms): from 6 s (5×5×5 k-mesh, bands at 4 k-points) to 12 s (147 k-points, bands at 70 k-points) on 4 vCPUs, summing to 28 s.", "Our DFT code, HSE06 single point with band energies (8 atoms, 75 k-points, bands at 1 k-point): 58 s on 16 vCPUs (Intel Xeon).", "Our DFT code, r²SCAN DFPT Γ-point phonons, permittivity and Born charges with their ground state (8 atoms, 147 k-points, further k-points of its own for the field's response): 62 s on 16 vCPUs (AMD EPYC).", "pydefect, finite-size charge corrections, 41 runs: 2 to 3 s each on 4 vCPUs, summing to 92 s.", "Our DFT code, HSE06 single point of the perfect supercell for the step to the valence-band top (48 atoms, 1 k-point): 25 s on 16 vCPUs (Intel Xeon).", "Our DFT code, HSE06 single point with band edges for the step to the valence-band top (8 atoms, 125 k-points): 25 s on 16 vCPUs (Intel Xeon).", "Its runs, timed or not, include those on the perfect crystal, and the semilocal search for the defect's structures."]}}